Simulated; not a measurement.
{"formula": "EuDy2S4", "space_group": "Pnma", "property": "phonon spectrum", "method": {"name": "harmonic phonons by finite displacements in r²SCAN", "program": "Our DFT code for the forces and phonopy 4.13 for the interpolation, with our own scripts for the force constants and sums", "known_error": "In our tests of r²SCAN on magnetic insulators, mostly with a U, the highest optical frequency at Γ, without any longitudinal shift, was typically 1% from the measured one and at worst 35% (17 crystals), and the entropy, which lacks the spins' part, up to 22% too low (4)."}, "notes": ["The force constants are from frozen waves at 12 distinct wavevectors, on a superlattice that is at least 15 Å across.", "The k-mesh stands for a supercell 37 Å across, and not the 48 or more that we aim at in a metal, to keep within our limits on one calculation's memory and time. The softest waves were calculated again with more k-points.", "The sums over the modes are given whether or not the crystal survives to each temperature, and leave out anharmonicity, thermal expansion and the spins' part.", "The sums also lack the part of the 4f electrons that are held in the core.", "An instability between the calculated wavevectors could be missed, as could a weak one to a uniform strain.", "The Debye temperature is that of a Debye spectrum with the same mean frequency, and can lie far from the usual one, which rests on the sound waves.", "The dispersion's lines are in the reciprocal axes of the conventional cell, and run from Γ up to the wave that doubles the primitive cell. A point with * is interpolated, which is least sure for the lowest branches, and can make a real mode imaginary. Without the LO–TO splitting, its longitudinal modes may be too low at ζ = 0, and any interpolated point is less sure.", "Wavevectors q are in the reciprocal axes of the conventional cell.", "Our tests of these vibrations against measurement had no crystal with a partly filled 4f shell in the core.", "The remaining notes are on the crystal's structure and ground state.", "Dy is calculated as trivalent, with its 4f electrons held in the core, so their moment and levels are left out. Its PAW file is pslibrary's, regenerated with an added f projector that was set by agreement with VASP.", "r²SCAN can make the volume of a compound of divalent Eu 5% too small.", "r²SCAN puts europium's filled 4f states too high, so the real gap may be much wider than r²SCAN's.", "r²SCAN can choose the wrong magnetic order, or give one to a crystal that really has none."], "caution": "Some of these results are doubtful; see the notes after them.", "structure": {"cell": {"a": 11.885, "b": 3.965, "c": 14.248}, "sites": [["Eu", "4c", 0.2432, 0.25, 0.1617], ["Dy", "4c", 0.0693, 0.25, 0.3896], ["Dy", "4c", 0.0813, 0.25, 0.8994], ["S", "4c", 0.0869, 0.25, 0.5797], ["S", "4c", 0.2919, 0.25, 0.8212], ["S", "4c", 0.3673, 0.25, 0.5281], ["S", "4c", 0.478, 0.25, 0.2843]], "relaxed_in": "r²SCAN", "starting_structure": "a calculated one from the Materials Project"}, "values": {"has_imaginary_modes": false, "highest_frequency_cm-1": 342, "optical_frequencies_at_gamma_cm-1": [36, 37, 48, 48, 52, 53, 55, 59, 59, 62, 64, 66, 68, 70, 71, 71, 75, 75, 76, 76, 82, 85, 90, 99, 99, 100, 104, 113, 117, 119, 122, 129, 132, 136, 137, 141, 142, 189, 189, 190, 196, 196, 197, 198, 201, 205, 206, 206, 214, 215, 216, 218, 218, 222, 223, 224, 224, 225, 228, 228, 241, 242, 244, 244, 245, 246, 255, 259, 263, 263, 276, 278, 281, 285, 285, 294, 296, 336, 336, 341, 342], "frequencies_at_zone_boundary_cm-1": {"q = (0, 0, 1/2)": [23, 23, 30, 30, 50, 50, 53, 53, 54, 54, 58, 58, 60, 60, 64, 64, 66, 66, 72, 72, 74, 74, 76, 76, 87, 87, 97, 97, 102, 102, 120, 120, 126, 126, 132, 132, 136, 136, 139, 139, 191, 191, 193, 193, 196, 196, 204, 204, 205, 205, 214, 214, 216, 216, 218, 218, 221, 221, 224, 224, 226, 226, 235, 235, 244, 244, 246, 246, 257, 257, 260, 260, 270, 270, 277, 277, 284, 284, 295, 295, 337, 337, 340, 340], "q = (1/2, 0, 0)": [27, 27, 32, 32, 45, 45, 48, 48, 55, 55, 58, 58, 58, 58, 68, 68, 70, 70, 74, 74, 75, 75, 76, 76, 89, 89, 97, 97, 108, 108, 114, 114, 119, 119, 132, 132, 136, 136, 141, 141, 188, 188, 194, 194, 196, 196, 202, 202, 207, 207, 211, 211, 219, 219, 219, 219, 223, 223, 224, 224, 235, 235, 237, 237, 244, 244, 245, 245, 246, 246, 258, 258, 272, 272, 281, 281, 288, 288, 291, 291, 336, 336, 341, 341], "q = (1/2, 0, 1/2)": [37, 37, 40, 40, 43, 43, 44, 44, 55, 55, 64, 64, 65, 65, 65, 65, 70, 70, 74, 74, 75, 75, 76, 76, 80, 80, 83, 83, 113, 113, 114, 114, 129, 129, 131, 131, 135, 135, 139, 139, 190, 190, 193, 193, 198, 198, 200, 200, 208, 208, 210, 210, 219, 219, 220, 220, 222, 222, 224, 224, 230, 230, 239, 239, 244, 244, 246, 246, 251, 251, 258, 258, 274, 274, 280, 280, 288, 288, 291, 291, 337, 337, 340, 340], "q = (0, 1/2, 0)": [60, 60, 62, 62, 69, 69, 73, 73, 75, 75, 76, 76, 79, 79, 79, 79, 83, 83, 85, 85, 95, 95, 97, 97, 98, 98, 109, 109, 125, 125, 130, 130, 132, 132, 137, 137, 145, 145, 148, 148, 188, 188, 191, 191, 204, 204, 204, 204, 216, 216, 217, 217, 228, 228, 232, 232, 240, 240, 241, 241, 243, 243, 246, 246, 248, 248, 261, 261, 262, 262, 266, 266, 266, 266, 272, 272, 288, 288, 296, 296, 317, 317, 319, 319], "q = (0, 1/2, 1/2)": [60, 60, 62, 62, 70, 70, 72, 72, 75, 75, 76, 76, 79, 79, 80, 80, 82, 82, 87, 87, 93, 93, 93, 93, 99, 99, 113, 113, 126, 126, 129, 129, 131, 131, 136, 136, 146, 146, 149, 149, 188, 188, 191, 191, 204, 204, 204, 204, 217, 217, 217, 217, 232, 232, 233, 233, 234, 234, 240, 240, 247, 247, 248, 248, 250, 250, 258, 258, 263, 263, 265, 265, 267, 267, 269, 269, 289, 289, 296, 296, 317, 317, 319, 319], "q = (1/2, 1/2, 0)": [61, 61, 61, 61, 72, 72, 72, 72, 73, 73, 73, 73, 79, 79, 79, 79, 86, 86, 86, 86, 97, 97, 97, 97, 102, 102, 102, 102, 127, 127, 127, 127, 135, 135, 135, 135, 147, 147, 147, 147, 190, 190, 190, 190, 204, 204, 204, 204, 218, 218, 218, 218, 229, 229, 229, 229, 239, 239, 239, 239, 246, 246, 246, 246, 255, 255, 255, 255, 263, 263, 263, 263, 268, 268, 268, 268, 293, 293, 293, 293, 318, 318, 318, 318], "q = (1/2, 1/2, 1/2)": [62, 62, 62, 62, 71, 71, 71, 71, 76, 76, 76, 76, 79, 79, 79, 79, 85, 85, 85, 85, 93, 93, 93, 93, 106, 106, 106, 106, 127, 127, 127, 127, 134, 134, 134, 134, 148, 148, 148, 148, 190, 190, 190, 190, 204, 204, 204, 204, 218, 218, 218, 218, 231, 231, 231, 231, 238, 238, 238, 238, 247, 247, 247, 247, 256, 256, 256, 256, 263, 263, 263, 263, 266, 266, 266, 266, 294, 294, 294, 294, 318, 318, 318, 318]}, "dispersion_cm-1": {"(ζ, 0, 0)": {"ζ = 0": [0, 0, 0, 36, 37, 48, 48, 52, 53, 55, 59, 59, 63, 64, 67, 68, 70, 71, 71, 75, 75, 76, 76, 82, 85, 90, 99, 99, 100, 104, 113, 117, 119, 122, 129, 132, 136, 137, 141, 142, 189, 189, 190, 196, 196, 197, 198, 201, 205, 206, 206, 213, 215, 216, 218, 218, 222, 223, 224, 224, 225, 228, 228, 241, 242, 244, 244, 245, 246, 255, 259, 263, 263, 276, 278, 281, 285, 285, 294, 296, 336, 336, 341, 342], "ζ = 1/4*": [14, 16, 25, 35, 43, 45, 47, 53, 54, 54, 54, 58, 62, 65, 66, 67, 71, 72, 72, 75, 75, 76, 76, 78, 85, 91, 96, 98, 105, 106, 113, 114, 121, 121, 129, 133, 135, 138, 139, 141, 189, 189, 191, 195, 196, 197, 198, 203, 206, 207, 212, 213, 214, 218, 218, 218, 222, 224, 224, 225, 228, 229, 231, 240, 243, 244, 245, 245, 246, 252, 259, 259, 265, 276, 279, 281, 285, 288, 293, 295, 336, 336, 341, 342], "ζ = 1/2": [27, 27, 32, 32, 45, 45, 48, 48, 55, 55, 58, 58, 58, 58, 68, 68, 70, 70, 74, 74, 75, 75, 76, 76, 89, 89, 97, 97, 108, 108, 114, 114, 119, 119, 132, 132, 136, 136, 141, 141, 188, 188, 194, 194, 196, 196, 202, 202, 207, 207, 211, 211, 219, 219, 219, 219, 223, 223, 224, 224, 235, 235, 237, 237, 244, 244, 245, 245, 246, 246, 258, 258, 272, 272, 281, 281, 288, 288, 291, 291, 336, 336, 341, 341]}, "(0, ζ, 0)": {"ζ = 0": [0, 0, 0, 36, 37, 48, 48, 52, 53, 55, 59, 59, 63, 64, 67, 68, 70, 71, 71, 75, 75, 76, 76, 82, 85, 90, 99, 99, 100, 104, 113, 117, 119, 122, 129, 132, 136, 137, 141, 142, 189, 189, 190, 196, 196, 197, 198, 201, 205, 206, 206, 213, 215, 216, 218, 218, 222, 223, 224, 224, 225, 228, 228, 241, 242, 244, 244, 245, 246, 255, 259, 263, 263, 276, 278, 281, 285, 285, 294, 296, 336, 336, 341, 342], "ζ = 1/4": [45, 51, 53, 55, 58, 58, 61, 65, 66, 66, 72, 73, 73, 74, 76, 77, 82, 83, 83, 86, 90, 91, 91, 100, 102, 106, 107, 110, 110, 111, 112, 114, 123, 127, 127, 129, 130, 131, 131, 134, 190, 191, 191, 191, 201, 201, 209, 212, 218, 219, 220, 221, 224, 226, 227, 228, 231, 231, 232, 234, 236, 237, 238, 244, 246, 250, 251, 253, 259, 263, 266, 266, 270, 272, 273, 276, 286, 286, 294, 295, 327, 327, 329, 330], "ζ = 1/2": [60, 60, 62, 62, 69, 69, 73, 73, 75, 75, 76, 76, 79, 79, 79, 79, 83, 83, 85, 85, 95, 95, 97, 97, 98, 98, 109, 109, 125, 125, 130, 130, 132, 132, 137, 137, 145, 145, 148, 148, 188, 188, 191, 191, 204, 204, 204, 204, 216, 216, 217, 217, 228, 228, 232, 232, 240, 240, 241, 241, 243, 243, 246, 246, 248, 248, 261, 261, 262, 262, 266, 266, 266, 266, 272, 272, 288, 288, 296, 296, 317, 317, 319, 319]}, "(0, 0, ζ)": {"ζ = 0": [0, 0, 0, 36, 37, 48, 48, 52, 53, 55, 59, 59, 63, 64, 67, 68, 70, 71, 71, 75, 75, 76, 76, 82, 85, 90, 99, 99, 100, 104, 113, 117, 119, 122, 129, 132, 136, 137, 141, 142, 189, 189, 190, 196, 196, 197, 198, 201, 205, 206, 206, 213, 215, 216, 218, 218, 222, 223, 224, 224, 225, 228, 228, 241, 242, 244, 244, 245, 246, 255, 259, 263, 263, 276, 278, 281, 285, 285, 294, 296, 336, 336, 341, 342], "ζ = 1/4*": [12, 16, 26, 33, 42, 42, 51, 52, 56, 58, 59, 59, 61, 64, 66, 66, 68, 69, 72, 72, 75, 76, 76, 76, 83, 91, 97, 98, 100, 105, 116, 121, 122, 125, 130, 133, 135, 136, 140, 141, 190, 190, 194, 196, 196, 196, 201, 203, 205, 205, 208, 214, 215, 216, 218, 218, 220, 222, 224, 225, 227, 227, 229, 239, 244, 244, 245, 246, 247, 256, 259, 263, 264, 276, 277, 281, 284, 285, 294, 296, 336, 337, 341, 341], "ζ = 1/2": [23, 23, 30, 30, 50, 50, 53, 53, 54, 54, 58, 58, 60, 60, 64, 64, 66, 66, 72, 72, 74, 74, 76, 76, 87, 87, 97, 97, 102, 102, 120, 120, 126, 126, 132, 132, 136, 136, 139, 139, 191, 191, 193, 193, 196, 196, 204, 204, 205, 205, 214, 214, 216, 216, 218, 218, 221, 221, 224, 224, 226, 226, 235, 235, 244, 244, 246, 246, 257, 257, 260, 260, 270, 270, 277, 277, 284, 284, 295, 295, 337, 337, 340, 340]}}, "density_of_states": {"bin_width_cm-1": 20, "percent_of_modes": [0, 1, 6, 14, 9, 7, 10, 1, 0, 5, 9, 12, 9, 8, 5, 1, 4, 0]}, "mean_frequency_cm-1": 172, "mean_frequency_by_element_cm-1": {"Eu": 80, "Dy": 107, "S": 227}, "debye_temperature_of_the_mean_frequency_K": 330, "widest_gap_cm-1": 38, "branch_groups": [{"branches": 40, "range_cm-1": [0, 149], "kinetic_energy_percent": {"Dy": 53, "Eu": 30, "S": 17}}, {"branches": 40, "range_cm-1": [187, 300], "kinetic_energy_percent": {"S": 93}}, {"branches": 4, "range_cm-1": [317, 342], "kinetic_energy_percent": {"S": 97}}], "zero_point_energy_meV_per_atom": 32.0, "vibrational_free_energy_meV_per_atom": {"50 K": 31, "100 K": 27, "200 K": 7, "298 K": -23, "600 K": -160, "1000 K": -400}, "vibrational_entropy_J_per_K_mol_atoms": {"50 K": 4.3, "100 K": 12.3, "200 K": 25.3, "298 K": 34.3, "600 K": 51.1, "1000 K": 63.7}, "isochoric_heat_capacity_J_per_K_mol_atoms": {"50 K": 7.7, "100 K": 15.4, "200 K": 21.5, "298 K": 23.3, "600 K": 24.5, "1000 K": 24.8}, "isochoric_specific_heat_at_298_K_J_per_g_K": 0.269, "mean_on_site_force_constant_N_per_m": {"Eu": 64, "Dy": 137, "S": 105}, "rms_displacement_along_one_axis_at_298_K_Å": {"Eu": 0.101, "Dy": 0.086, "S": 0.092}, "rms_displacement_along_one_axis_at_0_K_Å": {"Eu": 0.039, "Dy": 0.035, "S": 0.052}, "rms_displacement_by_axis_at_298_K_Å": {"Eu": {"a": 0.113, "b": 0.089, "c": 0.099}, "Dy": {"a": 0.093, "b": 0.081, "c": 0.085}, "S": {"a": 0.099, "b": 0.087, "c": 0.092}}}, "ground_state": {"method": "r²SCAN", "program": "our DFT code", "energy_above_hull_meV_per_atom": 0, "magnetic_order_without_the_4f_moments_of_Dy": "antiferromagnetic", "kind_of_order_is_decided_in_this_method": false}, "notes_on_the_results": {"notes": ["With so small a gap the electrons are smeared by 0.15 eV, as a metal's are, which can put some of them across it.", "The band gap in r²SCAN is too small for Born charges, so the LO–TO splitting is left out near Γ, and the top of each band of modes may be too low. So may the highest frequency, and any gap between the bands may be too wide or not be real.", "The zone's boundary is listed only where a wave doubles the cell. The softest mode there has 55% of its kinetic energy on Dy, 26% on Eu and 20% on S, and moves the atoms mostly along a.", "The forces are those of its calculated antiferromagnetic order at 0 K.", "The remaining notes are on the crystal's structure and ground state.", "Learned potentials relaxed some other structures of this formula and put them higher, and DFT didn't calculate them, so one may still be lower.", "The magnetic order is undecided, since the lowest states are too close to rank with confidence."]}, "run_times": {"this_property": ["Our DFT code, r²SCAN single point, 188 runs (spin-polarised): from 67 s (28 atoms, 64 k-points) to 29 min (112 atoms, 16 k-points) on 16 vCPUs, summing to 29 h.", "phonopy, phonon spectrum and thermal properties from given force constants (28 atoms): 2 s on 4 vCPUs (AMD EPYC).", "phonopy, phonon density of states from given force constants (28 atoms): 2 s on 4 vCPUs (AMD EPYC).", "phonopy, phonon dispersion from given force constants (28 atoms): 2 s on 4 vCPUs (AMD EPYC).", "Together these used 463 vCPU-hours."]}}